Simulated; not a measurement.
{"formula": "CaAg2NiF6", "space_group": "Pmmn", "property": "electric field gradients and quadrupole couplings", "method": {"name": "r²SCAN+U (U = 2.4 eV on Ni)", "program": "our DFT code", "known_error": "In our tests on 74 crystals, none a known magnet or with a U, 83 quadrupole couplings lay typically 10% from the measured ones, but small ones can be far off, and in four salts with nearly degenerate d orbitals Fe's Mössbauer splittings were mostly 1.6 to 3 times too large."}, "notes": ["The gradients are for atoms at rest. Vzz is the tensor's principal value of largest size. A coupling is the size of eQVzz/h, for the isotope's tabulated quadrupole moment Q (Stone, IAEA, INDC(NDS)-0833, 2021). A site's number counts its element's sites in the structure's order.", "The gradient at Ni is less sure than the known error says. In our repeats of gradients over 0.3 × 10²¹ V/m² that passed our other checks, our DFT code's and VASP's sizes differed by over a quarter at 17 of 48 sites of Ni and 12 of 44 of Ir, against 4% of all others.", "The gradients are those of the magnetic state, whose order, uneven filling of the orbitals or slight distortion can give a site a gradient or an asymmetry that the structure's symmetry forbids. Where it makes a site's atoms differ, the largest is given. An NQR line leaves out the hyperfine field of that order, which would split it.", "The remaining notes are on the crystal's structure and ground state.", "In our tests on five chlorides and bromides, the gap in r²SCAN with a U was up to 1.5 eV too narrow. We have tested no fluoride, whose gap may be several eV too narrow.", "r²SCAN+U can choose the wrong magnetic order, or give one to a crystal that really has none."], "caution": "Some of these results are doubtful; see the notes after them.", "structure": {"origin_choice": 2, "cell": {"a": 5.736, "b": 8.232, "c": 6.171}, "sites": [["Ag", "4e", 0.25, 0.0461, 0.178], ["Ca", "2a", 0.25, 0.25, 0.696], ["Ni", "2b", 0.25, 0.75, 0.7973], ["F", "4e", 0.25, 0.5096, 0.7922], ["F", "4f", 0.0138, 0.25, 0.4121], ["F", "4f", 0.5168, 0.25, 0.9609]], "relaxed_in": "r²SCAN+U (U = 2.4 eV on Ni)", "starting_structure": "a calculated one from the Alexandria database"}, "values": {"sites": {"Ag": {"Vzz_1e21_V_per_m2": -4.22, "asymmetry": 0.8}, "Ca": {"Vzz_1e21_V_per_m2": -2.25, "asymmetry": 0.38, "Vzz_axis": "along c", "isotope": "43Ca", "quadrupole_coupling_size_MHz": 2.22, "highest_NQR_line_MHz": 0.469}, "Ni": {"Vzz_1e21_V_per_m2": -0.58, "asymmetry": 0.14, "isotope": "61Ni", "quadrupole_coupling_size_MHz": 2.26, "highest_NQR_line_MHz": 1.13}, "F1": {"Vzz_1e21_V_per_m2": 3.66, "asymmetry": 0.39}, "F2": {"Vzz_1e21_V_per_m2": 3.61, "asymmetry": 0.1}, "F3": {"Vzz_1e21_V_per_m2": 3.66, "asymmetry": 0.08}}}, "ground_state": {"method": "r²SCAN+U", "program": "our DFT code", "energy_above_hull_meV_per_atom": 95, "magnetic_order": "ferromagnetic", "kind_of_order_is_decided_in_this_method": false}, "notes_on_the_results": {"notes": ["Where the asymmetry is near 1, Vzz's sign and axis say little.", "The remaining notes are on the crystal's structure and ground state.", "The magnetic order is undecided, since the lowest states are too close to rank with confidence."]}, "run_times": {"this_property": ["Our DFT code, r²SCAN+U single point with electric field gradients (20 atoms, 144 k-points, spin-polarised): 30 s on 16 vCPUs (AMD EPYC)."]}}